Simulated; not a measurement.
{"formula": "SrV(PO4)2", "space_group": "P-1", "property": "refractive index and optical absorption", "method": {"name": "r²SCAN+U by independent particles, moved to HSE06's gap, without excitons, local fields, phonons or spin–orbit coupling", "program": "dft", "known_error": "We have no test on magnets, and in our tests on 54 other crystals with direct gaps over 1.2 eV, it missed the refractive index measured below the gap by 3% on average."}, "notes": ["The onsets share the error of HSE06's gap. In our tests on seven magnetic oxides of Ti or V, HSE06's gap was 0.9 to 2.2 eV wider than the measured one.", "Coordinates of k are in the reciprocal axes of the conventional cell.", "The remaining notes are on the crystal's structure and ground state.", "r²SCAN+U can choose the wrong magnetic order, or give one to a crystal that really has none.", "A U can give moments to a compound with one d electron that really has none, as it does the metal SrVO₃, and VO₂, whose ions really pair."], "caution": "Some of these results are doubtful; see the notes after them.", "structure": {"cell": {"a": 5.882, "b": 6.974, "c": 8.827, "alpha": 108.66, "beta": 102.37, "gamma": 100.44}, "sites": [["Sr", "2i", 0.2452, 0.2238, 0.4435], ["V", "2i", 0.1997, 0.811, 0.0435], ["P", "2i", 0.1022, 0.5848, 0.2787], ["P", "2i", 0.3471, 0.0226, 0.7993], ["O", "2i", 0.0572, 0.4039, 0.1043], ["O", "2i", 0.1147, 0.4444, 0.6612], ["O", "2i", 0.1387, 0.7926, 0.2355], ["O", "2i", 0.157, 0.9436, 0.8804], ["O", "2i", 0.2183, 0.0104, 0.63], ["O", "2i", 0.3347, 0.5867, 0.3919], ["O", "2i", 0.4473, 0.0881, 0.1967], ["O", "2i", 0.4905, 0.749, 0.074]], "relaxed_in": "r²SCAN+U (U = 1 eV on V)", "starting_structure": "a calculated one from the Materials Project"}, "values": {"refractive_index_at_long_wavelengths": 1.76, "electronic_permittivity": 3.1, "refractive_index_at_589_nm": 1.8, "refractive_index_at_589_nm_by_polarisation": {"at 36° from b": 1.68, "at 24° from c": 1.84, "at 48° from a": 1.88}, "birefringence_at_long_wavelengths": 0.18, "birefringence_at_589_nm": 0.204, "abbe_number": 25, "onset_of_direct_absorption_at_1_per_μm_eV": 3.28, "onset_above_band_gap_eV": 0.05, "onset_of_direct_absorption_at_10_per_μm_eV": 4.2, "direct_absorption_at_589_nm_per_μm": 0, "efficiency_of_an_ideal_solar_cell_0.5_μm_thick_by_direct_absorption_percent": 1.7}, "ground_state": {"method": "r²SCAN+U", "program": "dft", "energy_above_hull_meV_per_atom": 116, "magnetic_order": "ferromagnetic", "kind_of_order_is_decided_in_this_method": false}, "notes_on_the_results": {"notes": ["Every transition is moved up by 1.64 eV, which makes the least direct gap 3.26 eV, as in HSE06. The band gap in HSE06 is 3.23 eV, and without phonons nothing is absorbed between the two.", "The transition across r²SCAN+U's least direct gap, at the zone-boundary point k = (0.5, 0, −0.5), is weak: its Kane energy 2|p|²/m is 0.02 eV, as a mean over polarisations. No transition at that point up to 3.0 eV higher has a mean Kane energy of 1 eV.", "Some polarisation reaches 1 per μm at 3.26 eV, and at 4.16 eV all of them do, a spread of 0.90 eV. The first polarisation lies at 52° from a and the last at 26° from a, 78° apart. In between, the strongest absorption falls back to 0.48 per μm, at 3.54 eV.", "Up to 10 eV, the mean ε₂, smoothed by 0.1 eV, has 5 peaks, of which the lowest in energy and the most prominent are 2.1 at 5.5 eV, 1.7 at 6.8 eV, 2.0 at 7.3 eV and 1.9 at 8.0 eV.", "The shift exceeds the gap that it corrects, so the strength of the absorption near the edge is uncertain. Where that absorption is strong, the index is uncertain too, even at long wavelengths. In a magnet one shift for all transitions is crude, and those within an ion's own shell, which colour many such crystals, are missing.", "The remaining notes are on the crystal's structure and ground state.", "The crystal lies 116 meV per atom above another structure of this formula, one from OQMD in space group C2/m.", "The magnetic order is undecided, since the lowest states are too close to rank with confidence.", "The gap depends on the order: in r²SCAN+U and on the same k-points, another state, with opposed spins and no net moment, has a gap that is 0.11 eV wider."]}, "run_times": {"this_property": ["HSE06 single point with band energies (24 atoms, 36 k-points, bands at 6 k-points, spin-polarised): 64 s on 16 vCPUs (AMD EPYC).", "r²SCAN+U single point with independent-particle optics (24 atoms, 144 k-points, 173 bands, k·p interpolation between the k-points, spin-polarised): 2.4 min on 16 vCPUs (AMD EPYC).", "r²SCAN+U single point with independent-particle optics (24 atoms, 144 k-points, 1 k-point for the optics, 54 empty bands, spin-polarised): 98 s on 16 vCPUs (AMD EPYC).", "Together these used 81 vCPU-minutes."]}}